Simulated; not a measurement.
{"formula": "CsBaCr3F12", "space_group": "C2/c", "property": "Bader charges", "method": {"name": "r²SCAN+U (U = 1 eV on Cr), with Bader's analysis of the density", "program": "our DFT code", "known_error": "In our tests on over 100 crystals, our DFT code's and VASP's mean charges of an element differed by 0.01 e in the median, and by about 0.3 e at most, in perchlorates, where our DFT code's match a calculation with all the electrons."}, "notes": ["A Bader charge is not an oxidation state: in a salt it's usually smaller, and in an alloy it also counts how the atoms share the space.", "Our own script averages the atoms' charges, and gives any maximum of the density on a bond between two like atoms of a non-metal or metalloid to those atoms.", "The remaining notes are on the crystal's structure and ground state.", "In our tests on five chlorides and bromides, the gap in r²SCAN with a U was up to 1.5 eV too narrow. We have tested no fluoride, whose gap may be several eV too narrow.", "r²SCAN+U can choose the wrong magnetic order, or give one to a crystal that really has none."], "caution": "The crystal's structure or ground state is in some doubt; see the notes after the results.", "structure": {"cell": {"a": 17.181, "b": 9.883, "c": 14.988, "beta": 124.3}, "sites": [["Cs", "8f", 0.113, 0.1099, 0.4645], ["Ba", "8f", 0.1295, 0.3703, 0.0011], ["Cr", "8f", 0.0935, 0.1836, 0.7268], ["Cr", "8f", 0.0986, 0.4471, 0.2364], ["Cr", "8f", 0.2219, 0.1319, 0.2701], ["F", "4e", 0, 0.3901, 0.25], ["F", "4e", 0, 0.8765, 0.25], ["F", "8f", 0.0031, 0.1655, 0.5784], ["F", "8f", 0.0199, 0.4126, 0.0863], ["F", "8f", 0.0496, 0.3694, 0.7053], ["F", "8f", 0.1247, 0.0034, 0.2356], ["F", "8f", 0.1396, 0.2635, 0.2684], ["F", "8f", 0.1702, 0.1561, 0.1235], ["F", "8f", 0.1741, 0.4925, 0.3824], ["F", "8f", 0.1786, 0.2022, 0.8791], ["F", "8f", 0.1837, 0.2342, 0.6957], ["F", "8f", 0.197, 0.4861, 0.2155], ["F", "8f", 0.2237, 0.3939, 0.5817]], "relaxed_in": "r²SCAN+U (U = 1 eV on Cr)", "starting_structure": "a measured one from the Crystallography Open Database"}, "values": {"mean_charges_e": {"Cs": 0.95, "Ba": 1.77, "Cr": 2.07, "F": -0.75}, "mean_basin_volumes_Å3": {"Cs": 38.8, "Ba": 24.3, "Cr": 7.4, "F": 14.7}}, "ground_state": {"method": "r²SCAN+U", "program": "our DFT code", "energy_above_hull_meV_per_atom": 1, "magnetic_order": "ferrimagnetic", "kind_of_order_is_decided_in_this_method": false}, "notes_on_the_results": {"notes": ["The remaining notes are on the crystal's structure and ground state.", "The magnetic order is undecided, since the lowest states are too close to rank with confidence. Its opposed Cr moments are equal, as in an antiferromagnet, and it counts as ferrimagnetic only because no symmetry relates their sites.", "In its magnetic order, a distortion shifts atoms by up to 0.01 Å, which is averaged out in the structure that is given."]}, "run_times": {"this_property": ["Our DFT code, r²SCAN+U single point with Bader charges (68 atoms, 48 k-points, spin-polarised): 10 min on 16 vCPUs (AMD EPYC)."]}}